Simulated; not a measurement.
{"formula": "TaNi14Ga", "space_group": "P4/mmm", "property": "magnetocrystalline anisotropy and orbital moments", "method": {"name": "r²SCAN with spin–orbit coupling, in the projected form, by second variation, summed by tetrahedra, without the spins' canting", "program": "dft", "known_error": "On 20 ferromagnetic metals in our tests, given their measured structures and orders, it had the measured easy direction for 16 and the anisotropy constant within a factor of two for 10, but another order can reverse its sign. r²SCAN has no unique form for spins that can tilt. On 60 random magnets with small cells, in the DFT code but with smearing, older PAW data and coarser k-meshes, the spin–orbit part in its multicollinear form, which we trust less, differed from the projected form's by a median of 21%, and had the other sign for 6."}, "notes": ["The anisotropy field is 2K/M, the magnetic hardness is √(K/μ₀M²), and the bound on the energy product is for a coercivity as large as that field.", "With so heavy an element, second variation can be a third off a self-consistent result.", "The anisotropy is for 0 K, and includes the dipolar energy. We haven't tested the orbital moments against measurements.", "An element's sites are numbered as they come in the structure.", "The remaining notes are on the crystal's structure and ground state.", "r²SCAN can give a metal moments that are too large, or that the real one lacks, and can choose the wrong order."], "values": {"anisotropy_constant_MJ_per_m3": 0.47, "anisotropy_energy_meV_per_magnetic_atom": 0.13, "easy_axis": "c", "direction_is_clear_of_the_k_point_error": true, "anisotropy_field_T": 2.7, "magnetic_hardness_parameter": 1.77, "bound_on_the_energy_product_kJ_per_m3": 38, "spin_magnetisation_T": 0.44, "orbital_moments_μB": {"spins along c": {"Ta": -0.007, "Ni1": 0.078, "Ni2": 0.077, "Ni3": 0.045, "Ni4": 0.005, "Ni5": 0.033}, "spins along a": {"Ta": -0.004, "Ni1": 0.083, "Ni2": 0.078, "Ni3": 0.05, "Ni4": 0.008, "Ni5": 0.028}}}, "structure": {"cell": {"a": 5.011, "c": 7.046}, "sites": [["Ta", "1a", 0, 0, 0], ["Ni", "1b", 0, 0, 0.5], ["Ni", "1d", 0.5, 0.5, 0.5], ["Ni", "2e", 0, 0.5, 0.5], ["Ni", "2f", 0, 0.5, 0], ["Ni", "8r", 0.2517, 0.2517, 0.2576], ["Ga", "1c", 0.5, 0.5, 0]], "relaxed_in": "r²SCAN", "starting_structure": "a calculated one from the Alexandria database"}, "ground_state": {"method": "r²SCAN", "program": "dft", "energy_above_hull_meV_per_atom": 57, "magnetic_order": "ferromagnetic"}, "notes_on_the_results": {"notes": ["Spin–orbit coupling is added to the collinear state by second variation. In r²SCAN the spin moments within atomic spheres are Ta −0.11, Ni1 1.02, Ni2 0.80, Ni3 0.76, Ni4 0.15, Ni5 0.48 μB. The magnetic atoms are taken to be those of Ni1, Ni2 and Ni3.", "The easy axis is c. Spins at right angles to it, along a, cost 0.131 meV per magnetic atom more, so K = 0.47 MJ/m³, to within about 0.14 from the k-points and how they are summed.", "In meV per magnetic atom, the energy along a less that along c is made of +0.061 from spin–orbit coupling in second variation with smearing, +0.077 from removing the smearing and −0.007 from the dipolar fields between the atoms (without a sample's shape). Half the change in each element's spin–orbit energy is Ta −0.047, Ni +0.110, Ga +0.001. That splits what two elements cause together equally between them, and would add up to the first part if second order were exact. The shares leave out what removing the smearing adds, so they are at best a rough guide to which element causes the anisotropy.", "Orbital moments are means over a site's atoms, projected on orthogonalised (Löwdin) atomic orbitals, in second variation, and positive where parallel to the atom's spin.", "The dipolar part is summed over the spin density of the run without spin–orbit coupling. It leaves out each atom's field on itself, taking an atom to be all the points that lie nearest to it.", "In its projected form, r²SCAN sees the spin density only along the direction that is being tested, so a tilt of the spins away from that direction has no exchange field. Symmetry lets the spins cant when they lie along some of these directions. The projected form leaves out the energy of that canting, which can exceed the whole anisotropy, and reverse its sign.", "By the DFT code's own check, the state without spin–orbit coupling may be unstable. No lower one was sought, and it could have another anisotropy.", "The finest k-mesh has 5,832 points. The directions' energies are summed on it by tetrahedra, which have no smearing but converge more slowly with the k-mesh. The density, the spin and orbital moments and the elements' shares have a Gaussian smearing of 0.1 eV. The PAW data and the cutoff, of 528 eV, are the defaults of the DFT code."]}, "run_times": {"this_property": ["r²SCAN single point (16 atoms, 216 k-points, spin-polarised): 35 s on 8 vCPUs (Intel Xeon).", "NumPy and SciPy, dipolar sum over the spin density: 7 s on 8 vCPUs (Intel Xeon).", "r²SCAN single point with force-theorem magnetic anisotropy, continued from the converged state, 2 runs (16 atoms, 216 k-points, spin-polarised): 3.7 min (1,728-point k-mesh for the non-self-consistent bands) and 9.5 min (5,832-point k-mesh for the non-self-consistent bands) on 8 vCPUs (Intel Xeon).", "Together these used 1.9 vCPU-hours."]}}